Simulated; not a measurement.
{"formula": "LaNbO4", "space_group": "I4_1/a", "property": "point defect", "of": {"defect": "interstitial O"}, "method": {"name": "r²SCAN supercell at one k-point, searched from several starting structures in PBEsol, relaxed in VASP, given its energies by single points in our DFT code, corrected for its size, and set against HSE06's band edges", "program": "VASP 6.6.1 for the supercells' structures, with our DFT code for their energies, our DFT code for the band edges and the permittivity, and pydefect 0.10.1 for the correction", "known_error": "This sort of defect wasn't checked systematically, but donors' levels deeper than 0.1 eV were 0.4 eV from measured ones on average, and anion vacancies' 0.6 eV; formation energies were 0.5 eV off for Schottky and Frenkel pairs, nearly all in halides, and a like calculation of neutral oxygen vacancies was 0.8 eV off. All those tests but the oxygen vacancies' had VASP's energies for the supercells, and not our DFT code's. The cells weren't relaxed again in our DFT code, which would usually change the energies only slightly. A capture's relaxation and emission peak are more sensitive to that."}, "notes": ["Charges from +2 to −2 were calculated, in a supercell of 60 atoms whose images lie 10.3 Å apart. There, at one mean-value k-point, away from Γ, VASP relaxed 16 defect structures with PBEsol, and then, with r²SCAN, the best at each charge that the defect held. A relaxation stops, often at its first step in the second functional, once it is predicted to gain under 4 meV more in the first or 8 meV in the second, and that gain is counted. One that runs out of steps may have up to 50 meV left. The size correction (after Kumagai and Oba) uses a static permittivity of 13.6 to 18.4 by axis.", "Each charge's spin was chosen in PBEsol, at a k-point that splits degenerate levels, so a higher one may be the true one. Only its likeliest places were calculated, so a lower one may have been missed. Only the nearest neighbours are listed, so longer bonds may be left out. In such a compound of Nb, HSE06's gap may be too wide as well as too narrow, and the levels' depths err with it. The edges' error also passes into the formation energies of charged states, and of those with a shallow or localised carrier.", "The remaining notes are on the crystal's structure and ground state.", "In a wide-gap oxide of Ti, V, Nb, Ta, Mo or W, the gap in r²SCAN is typically 0 to 15% below the measured edge of absorption, by our tests."], "caution": "Some of these results are doubtful; see the notes after them.", "structure": {"origin_choice": 2, "cell": {"a": 5.406, "c": 11.625}, "sites": [["La", "4a", 0, 0.25, 0.125], ["Nb", "4b", 0, 0.25, 0.625], ["O", "16f", 0.1609, 0.0067, 0.7109]], "relaxed_in": "r²SCAN", "starting_structure": "a calculated one from the Materials Project"}, "values": {"host_band_gap_eV": 5.78, "stable_charges": null, "transition_levels": [{"charges": "+2/+1", "above_valence_band_eV": 0.7, "below_conduction_band_eV": 5.08}, {"charges": "+1/0", "above_valence_band_eV": 1.16, "below_conduction_band_eV": 4.61}, {"charges": "0/-2", "above_valence_band_eV": 2.52, "below_conduction_band_eV": 3.25}], "formation_energy_with_fermi_level_at_valence_band_top_eV": {"+2": 0.49, "+1": 1.19, "0": 2.35, "-1": 5.11, "-2": 7.4}, "formation_energy_with_fermi_level_in_mid_gap_eV": 1.62, "growth_for_these_energies": {"favours_the_defect": "most", "chemical_potentials_from_elements_at_0_K_eV": {"O": -1.1}, "in_equilibrium_with": ["O₂ gas at 1000 K and 1 bar"]}, "opposite_growth": {"chemical_potentials_from_elements_at_0_K_eV": {"O": -4.3}, "in_equilibrium_with": ["solid La₃NbO₇ from the Materials Project", "solid LaNb₃O₆ from our own calculations"], "adds_to_formation_energy_eV": 3.2}, "unpaired_electrons": {"+2": 0, "+1": 1, "0": 0, "-2": 0}, "capture_of_a_carrier": {"charge_before": 0, "captures": "electron", "zero_phonon_line_eV": 3.02, "relaxation_energy_eV": null, "mean_phonon_energy_meV": null, "huang_rhys_factor": null, "classical_barrier_to_nonradiative_capture_eV": null, "emission_peak_if_radiative_eV": null, "emission_width_at_300_K_eV": null}}, "ground_state": {"method": "r²SCAN", "program": "our DFT code", "energy_above_hull_meV_per_atom": 0, "magnetic_order": "none"}, "notes_on_the_results": {"notes": ["Aligned by the mean electrostatic potential, HSE06's valence-band top lies 0.69 eV below r²SCAN's, and its conduction-band bottom 0.45 eV above r²SCAN's, whose gap is 4.63 eV with the supercell's settings. Unless it is said below, a deep level stays put while those edges move, so its depth changes by that edge's shift.", "The formation energies and levels are from single points in our DFT code with r²SCAN, at the same k-point, on the structures that VASP relaxed: the perfect cell's and the defect's at charges of +2, +1, 0, −1 and −2. The elements' energies are our DFT code's too, as the chemical potentials are. The structures, the spins, the orbitals that decide which states count and the relaxation that follows a capture are VASP's. So are r²SCAN's own gap and band edges above, and the energy by which the perfect crystal traps a carrier, which therefore compares only roughly with the energies here.", "The level (0/−2) takes more than one electron at once (negative U), and there the charge −1 lies 0.23 eV higher.", "At a charge of −2, it has 2 Nb at 2.05 to 2.14 Å, 1 O at 2.48 Å and 2 La at 2.56 to 2.80 Å, and 3 O atoms have moved 0.6 to 0.7 Å away from it. At a charge of 0, it has 1 O at 1.49 Å. At a charge of +1, with one unpaired electron and 69% of the atoms' spin on two O, it has 1 O at 1.40 Å. At a charge of +2, it has 2 O at 1.46 to 1.52 Å.", "From its element at 0 K, whatever else that would form, it costs 1.10 eV less.", "At a charge of 0 the defect can capture an electron from the conduction-band bottom, which frees 3.02 eV. The energy that the atoms then give to phonons is uncertain, since before they move the captured carrier may lie partly in a band, so it isn't given, and nor is what follows from it. Any error in HSE06's gap passes into these energies. This capture is at the level (0/−1), 2.75 eV above the valence-band top and 3.02 eV below the conduction-band bottom. That isn't among the levels above, since the state at a charge of −1 misses being stable by 0.23 eV where it comes nearest. In that state, with one unpaired electron and 86% of the atoms' spin on two O, it has 2 Nb at 2.03 to 2.20 Å, 1 O at 2.07 Å and 1 La at 2.54 Å, and one O atom has moved 0.7 Å away from it. The electron is taken from its band's edge, though by this method it first traps itself in this crystal, by 0.74 eV, which would lower the zero-phonon line by as much.", "A separate search, for the crystal's doping limits, found this defect lower, with a formation energy at the valence-band top of 12.78 eV at a charge of −3 (for a charged state, that is VASP's energy plus the two codes' difference in this study). So which charges are stable isn't settled, nor is any level or energy that this undercuts.", "These numbers aren't settled, and are only for information. The charges that came out stable are +2, +1, 0 and −2.", "O₂ is taken as no richer than at 1000 K and 1 bar, and all else is at 0 K. With the Fermi level less than 2.08 eV below the conduction-band bottom its energy is below zero, so it would form until it had pushed the Fermi level back."]}, "run_times": {"this_property": ["Our DFT code, r²SCAN single point, 7 runs: from 7 s (12 atoms, 75 k-points) to 49 s (61 atoms, 1 k-point, spin-polarised, charged cell) on 4 vCPUs, summing to 3.1 min.", "Our DFT code, HSE06 single point with band energies (12 atoms, 32 k-points, bands at 4 k-points): 38 s on 16 vCPUs (AMD EPYC).", "Our DFT code, r²SCAN single point with band energies (12 atoms, 128 k-points, bands at 4 k-points): 9 s on 4 vCPUs (AMD EPYC).", "Our DFT code, r²SCAN DFPT Γ-point phonons, permittivity and Born charges with their ground state (12 atoms, 75 k-points, further k-points of its own for the field's response): 29 s on 16 vCPUs (AMD EPYC).", "pydefect, finite-size charge corrections, 17 runs: 2 to 3 s each on 4 vCPUs (AMD EPYC), summing to 43 s.", "Its runs, timed or not, include those on the perfect crystal, and any on an element, but not those behind its hull of competing phases."]}}